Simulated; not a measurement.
{"formula": "SrAg2GeSe2S2", "space_group": "C2", "property": "infrared spectrum", "method": {"name": "r²SCAN, from the harmonic vibrations at Γ and the Born charges", "program": "dft", "known_error": "In our tests of r²SCAN on 200 measured infrared and Raman lines of 41 crystals, half of the frequencies were within 1.6% and nine in ten within 7%, soft ones worst, but no intensity was compared with a measurement."}, "notes": ["By symmetry, the optical modes are 10A + 11B, seen in both Raman and infrared spectra.", "Only a few kinds of bond are examined in naming a mode's motion, so it may also stretch others.", "The lines are at their harmonic, transverse frequencies. Stability away from Γ wasn't calculated. Intensities are areas, averaged over directions and for a mole of the formula as it's written. A relative one has the largest as 100. Brackets give the direction of the field that is absorbed. Only the main shares of the kinetic energy are given.", "The remaining notes are on the crystal's structure and ground state.", "r²SCAN puts Cu's and Ag's filled d levels too high, so such a compound's gap is typically 0.6 to 1.1 eV too narrow, and can close."], "structure": {"cell": {"a": 10.447, "b": 7.096, "c": 6.952, "beta": 131.37}, "sites": [["Ag", "4c", 0.1927, 0, 0.207], ["Sr", "2a", 0, 0.4992, 0], ["Ge", "2b", 0, 0.0142, 0.5], ["Se", "4c", 0.1662, 0.8131, 0.8604], ["S", "4c", 0.1661, 0.1918, 0.4793]], "relaxed_in": "r²SCAN", "starting_structure": "a calculated one from the Open Quantum Materials Database"}, "values": {"infrared_active_lines": 21, "strongest_line_cm-1": 378, "its_intensity_km_per_mol": 346, "total_intensity_km_per_mol": 1670, "highest_polar_longitudinal_frequency_cm-1": 397, "lines": [{"frequency_cm-1": 44, "symmetry": "B (⊥ b)", "relative_intensity": 2, "raman_active": true, "kinetic_energy": "Ag 49%, Se 25%, Sr 24%"}, {"frequency_cm-1": 46, "symmetry": "A (∥ b)", "relative_intensity": 2, "raman_active": true, "kinetic_energy": "Ag 45%, Se 23%, Sr 17%"}, {"frequency_cm-1": 51, "symmetry": "B (⊥ b)", "relative_intensity": 0, "raman_active": true, "kinetic_energy": "Ag 54%, Sr 32%"}, {"frequency_cm-1": 58, "symmetry": "A (∥ b)", "relative_intensity": 0, "raman_active": true, "kinetic_energy": "Ag 99%"}, {"frequency_cm-1": 59, "symmetry": "B (⊥ b)", "relative_intensity": 11, "raman_active": true, "kinetic_energy": "Ag 58%, Sr 26%"}, {"frequency_cm-1": 74, "symmetry": "A (∥ b)", "relative_intensity": 44, "raman_active": true, "kinetic_energy": "Sr 48%, Se 17%, Ag 16%"}, {"frequency_cm-1": 89, "symmetry": "A (∥ b)", "relative_intensity": 0, "raman_active": true, "kinetic_energy": "Ag 66%"}, {"frequency_cm-1": 91, "symmetry": "B (⊥ b)", "relative_intensity": 24, "raman_active": true, "kinetic_energy": "Se 30%, S 25%, Sr 23%"}, {"frequency_cm-1": 117, "symmetry": "A (∥ b)", "relative_intensity": 6, "raman_active": true, "kinetic_energy": "Se 77%"}, {"frequency_cm-1": 118, "symmetry": "B (⊥ b)", "relative_intensity": 34, "raman_active": true, "kinetic_energy": "Sr 62%, Se 24%"}, {"frequency_cm-1": 145, "symmetry": "A (∥ b)", "relative_intensity": 1, "raman_active": true, "kinetic_energy": "S 69%, Se 22%"}, {"frequency_cm-1": 146, "symmetry": "B (⊥ b)", "relative_intensity": 6, "raman_active": true, "kinetic_energy": "Ge 34%, S 26%, Se 25%"}, {"frequency_cm-1": 159, "symmetry": "B (⊥ b)", "relative_intensity": 9, "raman_active": true, "kinetic_energy": "Se 57%, Ag 25%"}, {"frequency_cm-1": 167, "symmetry": "A (∥ b)", "relative_intensity": 4, "raman_active": true, "kinetic_energy": "Se 56%, S 28%"}, {"frequency_cm-1": 175, "symmetry": "B (⊥ b)", "relative_intensity": 40, "raman_active": true, "kinetic_energy": "S 44%, Se 31%, Ge 19%"}, {"frequency_cm-1": 244, "symmetry": "A (∥ b)", "relative_intensity": 2, "raman_active": true, "kinetic_energy": "Se 61%, Ge 21%, S 17%", "motion": "stretches Ge–Se"}, {"frequency_cm-1": 250, "symmetry": "B (⊥ b)", "relative_intensity": 48, "raman_active": true, "kinetic_energy": "S 84%"}, {"frequency_cm-1": 253, "symmetry": "A (∥ b)", "relative_intensity": 41, "raman_active": true, "kinetic_energy": "S 75%"}, {"frequency_cm-1": 273, "symmetry": "B (⊥ b)", "relative_intensity": 48, "raman_active": true, "kinetic_energy": "Ge 57%, Se 43%", "motion": "stretches Ge–Se"}, {"frequency_cm-1": 367, "symmetry": "A (∥ b)", "relative_intensity": 59, "raman_active": true, "kinetic_energy": "S 77%, Ge 22%", "motion": "stretches Ge–S"}, {"frequency_cm-1": 378, "symmetry": "B (⊥ b)", "relative_intensity": 100, "raman_active": true, "kinetic_energy": "S 69%, Ge 30%", "motion": "stretches Ge–S"}]}, "ground_state": {"method": "r²SCAN", "program": "dft", "energy_above_hull_meV_per_atom": 8, "magnetic_order": "none"}, "notes_on_the_results": {"notes": ["The Born charges, as means over directions and each element's atoms, are 1.09 for Ag, 2.73 for Sr, 2.75 for Ge, −1.83 for Se and −2.00 for S. A line's dipole needn't follow from the mean Born charges, since their principal values run from 0.61 to 1.47 for Ag, from −2.28 to −1.48 for Se and from −2.69 to −1.42 for S."]}, "run_times": {"this_property": ["r²SCAN DFPT Γ-point phonons, permittivity and Born charges with their ground state (8 atoms, 192 k-points, 726-point k-mesh for the density and further k-points of its own for the field's response): 7.3 min on 16 vCPUs (Intel Xeon)."]}}